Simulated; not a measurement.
{"formula": "BiMn7O12", "space_group": "C2/m", "property": "magnetic moments under pressure", "method": {"name": "r²SCAN+U (U = 1.7 eV on Mn), from cells of slightly less and more volume with the shape and atoms relaxed, at 0 K", "program": "dft", "known_error": "In our tests of r²SCAN on three strongly magnetic metals, the net moment's fall with pressure was within 12% of the measured one in two of them, but three times too small in YFe₂, and in 29 crystals whose d ln m/d ln V was 1 or more, another meta-GGA found no magnetic order in half, and typically differed by a factor of two in the rest."}, "notes": ["The values leave out spin–orbit coupling.", "The remaining notes are on the crystal's structure and ground state.", "r²SCAN+U can choose the wrong magnetic order, or give one to a crystal that really has none."], "caution": "Some of these results are doubtful; see the notes after them.", "values": {"log_moment_slope_with_log_volume": null, "hydrostatic_bulk_modulus_GPa": null}, "structure": {"cell": {"a": 10.543, "b": 7.459, "c": 7.512, "beta": 134.97}, "sites": [["Bi", "2a", 0, 0, 0], ["Mn", "2b", 0, 0.5, 0], ["Mn", "2c", 0, 0, 0.5], ["Mn", "2d", 0, 0.5, 0.5], ["Mn", "4e", 0.25, 0.25, 0], ["Mn", "4f", 0.25, 0.25, 0.5], ["O", "4i", 0.306, 0, 0.135], ["O", "4i", 0.3114, 0, 0.49], ["O", "8j", 0.0035, 0.1755, 0.313], ["O", "8j", 0.1751, 0.3095, 0.1664]], "relaxed_in": "r²SCAN+U (U = 1.7 eV on Mn)", "starting_structure": "a calculated one from the Materials Project"}, "ground_state": {"method": "r²SCAN+U", "program": "dft", "energy_above_hull_meV_per_atom": 34, "magnetic_order": "ferromagnetic", "kind_of_order_is_decided_in_this_method": false}, "notes_on_the_results": {"notes": ["Under pressure the cell's shape doesn't follow smoothly, so the numbers that follow may be far off, and don't count as results. With 2% less and more volume (steps of 0.02 in ln V), and the shape and atoms relaxed, in the same magnetic order, the pressure changes by +4.02 and −3.60 GPa, which is a bulk modulus of 191 GPa. Each 1% of volume changes a by 0.21%, b by 0.19% and c by 0.41%, and the angles too. The integral of the spin density's size, which is 1.48 μB per atom, changes by −0.28% when squeezed and by +0.23% when stretched, so d ln m/d ln V is 0.13. The net moment doesn't change.", "Its elastic constants didn't settle whether the structure is mechanically stable, and these results are for it with its symmetry kept.", "The remaining notes are on the crystal's structure and ground state.", "The crystal comes out as a metal with its U, which suits insulators: a U favours moments, and an order of charges or orbitals that would open a gap can be missed."]}, "run_times": {"this_property": ["r²SCAN+U relaxation in a fixed cell, 9 runs (20 atoms, 448 k-points, spin-polarised): from 44 s (3 steps) to 3.1 min (5 steps) on 16 vCPUs (AMD EPYC), summing to 16 min."]}}